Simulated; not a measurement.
{"reaction": "[Ru(NH₂OH)(H₂O)₅]³⁺ + NH₂OH ⇌ [Ru(NH₂OH)₂(H₂O)₄]³⁺ + H₂O", "what": "Binding of NH₂OH, to give Ru(III) with 2 × hydroxylamine, at a net charge of +3", "ligand": {"name": "hydroxylamine", "as_a_neutral_molecule": "NH₂OH", "SMILES_without_its_movable_protons,_and_with_its_donors_numbered": "[NH2:1][O-:2]"}, "about": "An equilibrium in water at 25 °C and infinite dilution, of the sort that decides what wet etches, cleans and polishes dissolve and keep in solution. A complex here has one central atom, and is given in its lowest form found, with whatever number of bound waters that has. Ions and ligands are crossed to fill series, so many of these species would really precipitate, polymerise or react further, or form too slowly to be seen, and none of that is considered.", "series": ["Binding of NH₂OH, to give M(III) with 2 × hydroxylamine, at a net charge of +3", "Binding of L, with a charge of 0, to give Ru(III) with 2 × L, at a net charge of +3", "Binding of NH₂OH, to give Ru(III) with n × hydroxylamine, at a net charge of +3"], "method": {"solvent": "There are two models of the water, both inside a continuum. The fuller one gives each solute 12 explicit outer waters, beyond any that are bound to its centre. The other has no outer waters. The continuum has no hydrogen bonds, and hydrates small or highly charged ions too weakly, so without outer waters a reaction that neutralises charge is often too favourable by many powers of ten.", "structures": "The learned potential OrbMol-v2, with a cheap continuum and corrections from DFT, searched the number of bound waters, the donors, the protons' places, the shape and the conformation. The lowest forms were then relaxed in B3LYP-D4 by PySCF, in C-PCM water with SMD's radii, with def2-SVP on H to F, def2-TZVP on heavier atoms (less the main groups' f functions), and diffuse functions on N, chalcogens and halogens. They were ranked by their free energy in ωB97M-V, the main method, less 8 kJ/mol for each bound water, which is our estimate of its gain from outer waters. The lowest was given outer waters, as were any close second and any likely form with one or two more bound waters, which may last only among outer ones. The lowest of those was then taken, by that method and the potential's vibrations, or by DFT's own where those were in doubt. It's used in every method. The model with no outer waters uses the form from which that cluster was begun, which needn't be its own lowest. Except under its clusters, a species is described below as it is with no outer waters.", "outer_waters": "The learned potential searched about 250 arrangements of the outer waters on that form, and B3LYP-D4 relaxed the whole of the likeliest cluster in which the solute keeps its protons and ligands. Its vibrations are from one-sided differences of DFT's forces, less the potential's estimate of their anharmonic error. A solute X has the chemical potential of X(H₂O)₁₂, less that of (H₂O)₁₂ at a twelfth of the liquid's concentration. One minimum so stands for the liquid's many arrangements. Bound waters may come off as it relaxes, which leaves more than 12 outer ones, and those further ones are subtracted at water's own chemical potential. The solute's conformation isn't searched again among the waters, so it may keep an inner hydrogen bond that they would really open. A free ligand, or an ion with only water's ligands, usually has the mean of two or three independent searches. Any CCSD(T) value with outer waters is ωB97M-V's, plus what CCSD(T) changes in the reaction without them, in which each proton is for this counted as H₃O⁺ less H₂O. There is none if a species has another form among the waters.", "free_energies": "All methods share the terms for nuclear motion: a rigid rotor with B3LYP-D4's unscaled harmonic vibrations, from differences of its forces, with Grimme's free-rotor entropy for modes under about 100 cm⁻¹. Small imaginary wavenumbers, which waters' nearly free turns often give, count as real. The terms include the spin's multiplicity and the symmetry number, which for a complex and its clusters is that of its donors on the nearest ideal polyhedron, halved if it's chiral and its ligand isn't. A linear complex has the whole molecule's, if that is larger. Other forms, conformers and orbital degeneracy aren't counted. Solutes are at 1 mol/L, and water is the pure liquid.", "energies": "Final energies are single points by PySCF, in the def2-TZVPD basis with density fitting, in SMD's continuum of water at 25 °C, with SMD18's radii for Br and I and at least 2 Å for each metal. Elements past Kr have def2's scalar-relativistic core potentials, and there is no other relativity, no spin–orbit coupling and no counterpoise correction. The second continuum is C-PCM, with 1.2 times the van der Waals radii (1.32 Å for H, and at least 2.4 Å for metals) and no surface tensions. The values in a vacuum are on the same structures. There most ions with two or more negative charges don't bind their last electrons, which only the basis holds in. Open shells are unrestricted. Several fillings of the centre's open shell were tried where its levels lie close.", "water": "With outer waters, a water molecule's chemical potential is the step from (H₂O)₁₂ to (H₂O)₁₃, by the means of about 16 searches of each. Without them, it's that of one molecule in the continuum, at 55.34 mol/L.", "properties": "Charges, spins and Wiberg's bond orders are of ωB97M-V's orbitals in SMD, in intrinsic atomic orbitals that are built on the free atoms' Hartree–Fock orbitals. The frontier levels are that calculation's too, where the lowest empty one is often a diffuse state, and the dipole is about the centre of mass.", "tests": "Of 464 species that were searched again with twice the starts, 13 came out over 14 kJ/mol lower with outer waters, which is 2.5 powers of ten in a constant, and 13 as much higher. The largest fall was 25 kJ/mol. Of 925 searches of outer waters on ions that had several, 1 ended over 25 kJ/mol above their middle one, or the lower of two. Such a stray is left out, but wouldn't be noticed in a complex with a ligand, which nearly always has only one. In 189 reactions with no outer waters, ωB97M-V/def2-QZVPPD was 2.9 kJ/mol from the main method on average (4.2% of their free energies' mean size). In 189 reactions with no outer waters, ωB97M-V by Psi4 was 0.9 kJ/mol from the main method on average (1.3% of their free energies' mean size).", "runs": "The runs below include those on rival forms, whose warnings needn't apply to the forms that are used."}, "results": [{"model": "with 12 outer waters", "equation": "[Ru(NH₂OH)(H₂O)₅]³⁺ + NH₂OH ⇌ [Ru(NH₂OH)₂(H₂O)₄]³⁺ + H₂O", "known_error": "Against 553 binding constants that were measured, or follow from measured constants, ωB97M-V's values with 12 outer waters were 2.5 powers of ten off on average (50% of their mean size), with a mean error of +1.8. The other methods' average misses were: PBE0-D3(BJ) 3.3, r²SCAN-D4 2.9, CCSD(T) 2.5 (on 131). Between like-charged cases that differ only in the ion or the ligand, the 2741 changes were off by 67% of their measured mean size, and 92% of the 1754 of a power of ten or more had the right sign. Within one oxidation state, the 2708 changes were off by 67% of their measured mean size, and 92% of the 1736 of a power of ten or more had the right sign. The check of ωB97M-V, whose marks were 2 powers of ten, 50% and 85%, was missed. For the 270 with a ligand that we class, like this one, as binding by one donor, the mean error was +0.3, with a standard deviation of 1.9. Too few have this case's charges or this ion or this ligand to give an error for those.", "scatter": "Independent searches of one solute's outer waters scatter by about 6 kJ/mol, which here is a standard deviation of about 1.5 in the value.", "log₁₀ K of binding": {"ωB97M-V": 7.0, "PBE0-D3(BJ)": 7.5, "r²SCAN-D4": 8.8}, "agreement": "The 3 methods agree in sign, and span 1.8, or 26% of ωB97M-V's value. They share the structures and the model of the water, whose errors aren't in that spread."}, {"model": "with no outer waters", "equation": "[Ru(NH₂OH)(H₂O)₅]³⁺ + NH₂OH ⇌ [Ru(NH₂OH)₂(H₂O)₄]³⁺ + H₂O", "known_error": "Against 553 binding constants that were measured, or follow from measured constants, ωB97M-V's values with no outer waters were 9.3 powers of ten off on average (185% of their mean size), with a mean error of +9.3. The other methods' average misses were: PBE0-D3(BJ) 10.0, r²SCAN-D4 10.1, LC-ωPBE-D3(BJ) 10.4, CCSD(T) 9.1 (on 188). Between like-charged cases that differ only in the ion or the ligand, the 2741 changes were off by 121% of their measured mean size, and 93% of the 1754 of a power of ten or more had the right sign. Within one oxidation state, the 2708 changes were off by 120% of their measured mean size, and 93% of the 1736 of a power of ten or more had the right sign. The check of ωB97M-V, whose marks were 2 powers of ten, 50% and 85%, was missed. For the 270 with a ligand that we class, like this one, as binding by one donor, the mean error was +6.9, with a standard deviation of 5.1. Too few have this case's charges or this ion or this ligand to give an error for those.", "log₁₀ K of binding": {"ωB97M-V": 8.7, "PBE0-D3(BJ)": 9.9, "r²SCAN-D4": 11.0, "LC-ωPBE-D3(BJ)": 8.7}, "agreement": "The 4 methods agree in sign, and span 2.3, or 26% of ωB97M-V's value. They share the structures and the model of the water, whose errors aren't in that spread.", "in_another_continuum": {"ωB97M-V in C-PCM": 11.8}}], "free_energy's_parts_kJ_per_mol": {"ωB97M-V energy in a vacuum": -157.1, "ωB97M-V SMD solvation": 91.0, "B3LYP-D4 nuclear motion, with spin and symmetry": 16.7, "total with no outer waters": -49.4, "ωB97M-V change to the model with outer waters": 9.4, "total with 12 outer waters": -40.0}, "species": [{"species": "[Ru(NH₂OH)(H₂O)₅]³⁺", "spin": "doublet", "spins_tried": ["doublet"], "ωB97M-V_⟨S²⟩": 0.752, "coordination_number": 6, "shape": "octahedral", "opposite_each_other": ["H₂O and H₂O", "H₂O and H₂O", "H₂O and amine N of NH₂OH"], "bonds_to_the_centre": [{"donor": "amine N of NH₂OH", "B3LYP-D4_lengths_Å": [2.067], "ωB97M-V_bond_orders": [0.48]}, {"donor": "H₂O", "B3LYP-D4_lengths_Å": [2.028, 2.029, 2.034, 2.035, 2.126], "ωB97M-V_bond_orders": [0.41, 0.41, 0.41, 0.41, 0.29]}], "ωB97M-V_charges_e": {"Ru": 1.4, "NH₂OH": 0.35, "H₂O, on average": 0.25}, "ωB97M-V_spin_on_the_centre": 0.92, "the_ligands'_movable_protons_are_on": {"O on N": 1}, "most_positive_proton": {"on": "O", "ωB97M-V_charge_e": 0.459, "B3LYP-D4_bond_length_Å": 0.975}, "ωB97M-V_levels_eV": {"highest filled": -10.855, "lowest empty": -1.808}, "ωB97M-V_dipole_D": 2.97, "ωB97M-V_SMD_solvation_energy_kJ_per_mol": -1930.7, "B3LYP-D4_zero_point_energy_kJ_per_mol": 455.4, "symmetry_number": 4, "searched": {"relaxations by the learned potential": 704, "constitutions ranked by DFT": 34, "forms that DFT began to relax": 18}, "other_forms": [{"form": "[Ru(NH₂OH)(H₂O)₅]³⁺", "spin": "doublet", "shape": "octahedral", "donors": {"O on N of NH₂OH": 1, "H₂O": 5}, "the_ligands'_movable_protons_are_on": {"amine N": 1}, "free_energy_above_it_with_no_outer_waters_kJ_per_mol": {"ωB97M-V": 0.5, "PBE0-D3(BJ)": 0.6, "r²SCAN-D4": -4.8, "LC-ωPBE-D3(BJ)": 3.8}}], "forms_compared_with_outer_waters": {"about": "Each is from its own search, and as DFT left it. Their free energies are by ωB97M-V and the learned potential's vibrations, and are unsure by about 10 kJ/mol. ", "forms": [{"form": "[Ru(NH₂OH)(H₂O)₅]³⁺", "spin": "doublet", "shape": "octahedral", "donors": {"amine N of NH₂OH": 1, "H₂O": 5}, "the_ligands'_movable_protons_are_on": {"O on N": 1}, "free_energy_kJ_per_mol": 0}, {"form": "[Ru(NH₂OH)(H₂O)₅]³⁺", "spin": "doublet", "shape": "octahedral", "donors": {"O on N of NH₂OH": 1, "H₂O": 5}, "the_ligands'_movable_protons_are_on": {"amine N": 1}, "free_energy_kJ_per_mol": 4}]}, "its_clusters_with_outer_waters": [{"hydrogen_bonds_given_to_the_outer_waters": 12, "hydrogen_bonds_taken_from_them": 3, "ωB97M-V_charge_on_them_e": 0.91, "B3LYP-D4_bonds_to_the_centre_Å": {"amine N of NH₂OH": [2.086], "H₂O": [2.03, 2.041, 2.044, 2.044, 2.147]}, "ωB97M-V_chemical_potential_less_that_with_no_outer_waters_kJ_per_mol": -89.7}]}, {"species": "NH₂OH", "spin": "singlet", "the_ligands'_movable_protons_are_on": {"O on N": 1}, "most_positive_proton": {"on": "O", "ωB97M-V_charge_e": 0.421, "B3LYP-D4_bond_length_Å": 0.969}, "ωB97M-V_most_negative_donor's_charge_e": -0.55, "ωB97M-V_levels_eV": {"highest filled": -10.035, "lowest empty": 1.509}, "ωB97M-V_dipole_D": 0.78, "ωB97M-V_SMD_solvation_energy_kJ_per_mol": -21.9, "B3LYP-D4_zero_point_energy_kJ_per_mol": 104.1, "symmetry_number": 1, "searched": {"relaxations by the learned potential": 132, "constitutions ranked by DFT": 2, "forms that DFT began to relax": 3}, "its_clusters_with_outer_waters": [{"hydrogen_bonds_given_to_the_outer_waters": 2, "hydrogen_bonds_taken_from_them": 2, "ωB97M-V_charge_on_them_e": -0.06, "ωB97M-V_chemical_potential_less_that_with_no_outer_waters_kJ_per_mol": 6.5}, {"hydrogen_bonds_given_to_the_outer_waters": 2, "hydrogen_bonds_taken_from_them": 2, "ωB97M-V_charge_on_them_e": -0.05, "ωB97M-V_chemical_potential_less_that_with_no_outer_waters_kJ_per_mol": 9.8}, {"hydrogen_bonds_given_to_the_outer_waters": 1, "hydrogen_bonds_taken_from_them": 2, "ωB97M-V_charge_on_them_e": -0.06, "ωB97M-V_chemical_potential_less_that_with_no_outer_waters_kJ_per_mol": 15.2}]}, {"species": "[Ru(NH₂OH)₂(H₂O)₄]³⁺", "spin": "doublet", "spins_tried": ["doublet"], "ωB97M-V_⟨S²⟩": 0.753, "coordination_number": 6, "shape": "octahedral", "opposite_each_other": ["H₂O and H₂O", "H₂O and O on N of NH₂OH", "H₂O and amine N of NH₂OH"], "bonds_to_the_centre": [{"donor": "O on N of NH₂OH", "B3LYP-D4_lengths_Å": [1.937], "ωB97M-V_bond_orders": [0.68]}, {"donor": "amine N of NH₂OH", "B3LYP-D4_lengths_Å": [2.066], "ωB97M-V_bond_orders": [0.48]}, {"donor": "H₂O", "B3LYP-D4_lengths_Å": [2.078, 2.088, 2.093, 2.102], "ωB97M-V_bond_orders": [0.33, 0.34, 0.34, 0.31]}], "ωB97M-V_charges_e": {"Ru": 1.34, "NH₂OH, on average": 0.39, "H₂O, on average": 0.22}, "ωB97M-V_spin_on_the_centre": 0.89, "the_ligands'_movable_protons_are_on": {"amine N": 1, "O on N": 1}, "most_positive_proton": {"on": "O", "ωB97M-V_charge_e": 0.453, "B3LYP-D4_bond_length_Å": 0.974}, "ωB97M-V_levels_eV": {"highest filled": -10.354, "lowest empty": -1.472}, "ωB97M-V_dipole_D": 3.72, "ωB97M-V_SMD_solvation_energy_kJ_per_mol": -1830.8, "B3LYP-D4_zero_point_energy_kJ_per_mol": 505.0, "symmetry_number": 1, "searched": {"relaxations by the learned potential": 880, "constitutions ranked by DFT": 66, "forms that DFT began to relax": 23}, "other_forms": [{"form": "[Ru(NH₂OH)₂(H₂O)₄]³⁺", "spin": "doublet", "shape": "octahedral", "donors": {"O on N of NH₂OH": 2, "H₂O": 4}, "the_ligands'_movable_protons_are_on": {"amine N": 2}, "free_energy_above_it_with_no_outer_waters_kJ_per_mol": {"ωB97M-V": 3.8, "PBE0-D3(BJ)": 3.8, "r²SCAN-D4": -2.0, "LC-ωPBE-D3(BJ)": 3.1}}, {"form": "[Ru(NH₂OH)₂(H₂O)₄]³⁺", "spin": "doublet", "shape": "octahedral", "donors": {"amine N of NH₂OH": 2, "H₂O": 4}, "the_ligands'_movable_protons_are_on": {"O on N": 2}, "free_energy_above_it_with_no_outer_waters_kJ_per_mol": {"ωB97M-V": 4.3, "PBE0-D3(BJ)": 4.2, "r²SCAN-D4": 11.2, "LC-ωPBE-D3(BJ)": 0.7}}], "B3LYP-D4_harmonic_wavenumbers_cm⁻¹": "100 110 145 148 152 156 166 167 175 177 189 205 213 220 222 246 289 328 344 386 402 430 447 475 513 546 560 583 651 745 754 772 828 845 994 1007 1187 1224 1279 1325 1420 1525 1562 1581 1592 1597 1597 1610 1627 3230 3394 3404 3464 3468 3691 3705 3708 3710 3713 3775 3778 3787 3788", "B3LYP-D4_atoms_Å": "Ru 0.000 0.000 0.000; N 2.029 1.803 0.957; O 1.677 0.963 -0.109; H 1.458 2.664 0.947; H 1.892 1.316 1.868; N 0.641 -1.035 1.669; O 1.004 -0.170 2.726; H -0.100 -1.667 2.006; H 1.459 -1.615 1.430; O -1.741 -1.134 0.029; O -0.841 1.494 1.192; O 0.815 -1.411 -1.313; O -0.739 0.991 -1.700; H -1.538 2.013 0.752; H -0.618 1.957 -1.715; H -2.131 -1.395 -0.824; H 1.789 -1.421 -1.337; H 3.022 2.058 0.849; H -1.210 1.218 2.050; H -2.468 -0.833 0.602; H 0.546 -2.331 -1.140; H -0.392 0.658 -2.547; H 1.452 -0.706 3.408", "forms_compared_with_outer_waters": {"about": "Each is from its own search, and as DFT left it. Their free energies are by ωB97M-V and the learned potential's vibrations, and are unsure by about 10 kJ/mol. ", "forms": [{"form": "[Ru(NH₂OH)₂(H₂O)₄]³⁺", "spin": "doublet", "shape": "octahedral", "donors": {"O on N of NH₂OH": 1, "amine N of NH₂OH": 1, "H₂O": 4}, "the_ligands'_movable_protons_are_on": {"amine N": 1, "O on N": 1}, "free_energy_kJ_per_mol": 0}, {"form": "[Ru(NH₂OH)₂(H₂O)₄]³⁺", "spin": "doublet", "shape": "octahedral", "donors": {"O on N of NH₂OH": 2, "H₂O": 4}, "the_ligands'_movable_protons_are_on": {"amine N": 2}, "free_energy_kJ_per_mol": 16}]}, "its_clusters_with_outer_waters": [{"hydrogen_bonds_given_to_the_outer_waters": 12, "hydrogen_bonds_taken_from_them": 3, "ωB97M-V_charge_on_them_e": 0.79, "B3LYP-D4_bonds_to_the_centre_Å": {"O on N of NH₂OH": [1.963], "amine N of NH₂OH": [2.075], "H₂O": [2.048, 2.052, 2.078, 2.16]}, "ωB97M-V_chemical_potential_less_that_with_no_outer_waters_kJ_per_mol": -78.8}], "the_first_cluster's_B3LYP-D4_atoms_Å": "Ru 0.000 0.000 0.000; N 2.633 0.799 1.098; O 1.841 0.677 -0.052; H 2.861 1.810 1.211; H 2.123 0.424 1.930; N 0.074 -1.068 1.777; O 0.974 -0.621 2.785; H -0.861 -1.060 2.214; H 0.299 -2.053 1.585; O -1.978 -0.628 -0.107; O -0.678 1.709 0.902; O 0.589 -1.694 -0.997; O -0.199 1.079 -1.861; H -0.300 2.521 0.464; H 0.164 1.984 -1.734; H -2.489 -0.162 -0.833; H 0.850 -1.471 -1.932; H 3.503 0.245 0.943; H -0.642 1.785 1.894; H -2.452 -0.495 0.752; H 1.372 -2.165 -0.565; H 0.328 0.615 -2.568; H 1.593 -1.406 2.968; O 0.872 -1.372 -5.933; H 1.511 -2.032 -6.247; H 0.935 -0.647 -6.575; O 0.515 3.492 -0.658; H 0.174 4.378 -0.849; H 1.403 3.620 -0.246; O 3.510 0.455 -2.208; H 2.870 0.695 -1.495; H 3.874 1.294 -2.529; O 2.632 -2.806 0.221; H 2.887 -3.682 -0.160; H 3.398 -2.200 0.069; O -2.717 -0.268 2.464; H -3.378 -0.675 3.043; H -2.276 0.432 2.989; O 3.211 -5.283 -0.786; H 3.311 -5.308 -1.751; H 4.034 -5.669 -0.446; O 4.586 -0.909 -0.064; H 4.472 -0.471 -0.938; H 5.535 -1.071 0.044; O -2.932 0.695 -2.182; H -3.487 1.465 -1.983; H -2.020 1.047 -2.272; O 2.497 -2.715 2.945; H 3.381 -2.522 3.295; H 2.619 -2.839 1.968; O 1.239 -0.591 -3.342; H 1.148 -0.864 -4.287; H 2.160 -0.275 -3.199; O 2.925 3.588 0.697; H 2.944 4.236 1.419; H 3.711 3.786 0.163; O -0.778 1.506 3.545; H -0.704 2.226 4.189; H -0.040 0.894 3.728"}], "run_times": ["a search by a learned potential (OrbMol-v2, with a cheap continuum), with single points by B3LYP-D4 in C-PCM water in PySCF, 4 runs (3 to 24 atoms): 18 to 380 s each on 8 vCPUs (AMD EPYC).", "relaxation of the likeliest forms by B3LYP-D4 in C-PCM water, in PySCF, 7 runs (21 to 24 atoms): 126 to 1,637 s each on 8 vCPUs (AMD EPYC).", "a search by a learned potential (OrbMol-v2, with a cheap continuum), with single points and forces by B3LYP-D4 in C-PCM water in PySCF, 2 runs (24 atoms): 566 to 645 s each on 8 vCPUs (AMD EPYC).", "relaxation of the likeliest forms by B3LYP-D4 in C-PCM water, in PySCF, 2 runs (3 to 5 atoms): 17 to 33 s each on 4 vCPUs (AMD EPYC).", "vibrations by B3LYP-D4 in C-PCM water, in PySCF, 2 runs (3 to 5 atoms): 5 to 11 s each on 4 vCPUs (AMD EPYC).", "def2-TZVPD single points in PySCF, in four functionals in SMD water, and in ωB97M-V also in C-PCM and a vacuum, 18 runs (3 to 23 atoms): 11 to 850 s each on 4 vCPUs (AMD EPYC, Intel Xeon).", "vibrations by B3LYP-D4 in C-PCM water, in PySCF, 5 runs (21 to 23 atoms): 434 to 801 s each on 16 vCPUs (AMD EPYC, Intel Xeon).", "a search of outer waters by a learned potential (OrbMol-v2, with a cheap continuum), 7 runs (41 to 59 atoms): 557 to 1,337 s each on 32 vCPUs (AMD EPYC, Intel Xeon).", "relaxation with outer waters by B3LYP-D4 in C-PCM water, in PySCF, 5 runs (41 to 57 atoms): 406 to 1,562 s each on 16 vCPUs (AMD EPYC, Intel Xeon).", "def2-TZVPD single points in PySCF, in three functionals in SMD water, 2 runs (57 atoms): 1,537 to 2,075 s each on 16 vCPUs (AMD EPYC).", "vibrations with outer waters by B3LYP-D4 in C-PCM water, in PySCF, 11 runs (41 to 59 atoms): 809 to 2,573 s each on 32 vCPUs (AMD EPYC, Intel Xeon).", "def2-TZVPD single points in PySCF, in three functionals in SMD water, 3 runs (41 atoms): 702 to 901 s each on 8 vCPUs (AMD EPYC, Intel Xeon).", "a search by a learned potential (OrbMol-v2, with a cheap continuum), with single points by B3LYP-D4 in C-PCM water in PySCF, 2 runs (26 atoms): 255 to 297 s each on 16 vCPUs (Intel Xeon).", "a search by a learned potential (OrbMol-v2, with a cheap continuum), with single points and forces by B3LYP-D4 in C-PCM water in PySCF, 2 runs (26 atoms): 578 to 606 s each on 16 vCPUs (AMD EPYC).", "relaxation with outer waters by B3LYP-D4 in C-PCM water, in PySCF, 2 runs (59 atoms): 964 to 1,281 s each on 32 vCPUs (AMD EPYC).", "def2-TZVPD single points in PySCF, in three functionals in SMD water, 2 runs (59 atoms): 1,273 to 1,576 s each on 32 vCPUs (AMD EPYC)."]}